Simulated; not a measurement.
{"formula": "Tb2Co3Si5", "space_group": "Ibam", "property": "magnetic ordering temperature, exchange couplings and magnons", "method": {"name": "r²SCAN linear response, with a classical Monte Carlo", "program": "Our DFT code and UppASD 6.0.2"}, "notes": ["The spins are turned slightly, with all the electrons free to relax, and the energy is mapped on E = −Σ J e·e over pairs of unit vectors, so a positive J favours parallel spins.", "The Curie–Weiss temperature is much rougher than an ordering temperature, and can have the wrong sign where couplings compete.", "A coupling's neighbours are the number of such pairs that an atom of its first site has, on average.", "An element's sites are numbered as they come in the structure.", "The remaining notes are on the crystal's structure and ground state.", "Tb is calculated as trivalent, with its 4f electrons held in the core, so their moment and levels are left out. Its PAW file is pslibrary's, regenerated with an added f projector that was set by agreement with VASP.", "r²SCAN can give a metal moments that are too large, or that the real one lacks, and can choose the wrong order."], "caution": "Some of these results are doubtful; see the notes after them.", "structure": {"cell": {"a": 9.458, "b": 11.229, "c": 5.541}, "sites": [["Tb", "8j", 0.2346, 0.3667, 0], ["Co", "4a", 0, 0, 0.25], ["Co", "8j", 0.1092, 0.6375, 0], ["Si", "4b", 0.5, 0, 0.25], ["Si", "8g", 0, 0.2289, 0.25], ["Si", "8j", 0.1559, 0.101, 0]], "relaxed_in": "r²SCAN", "starting_structure": "a calculated one from the Materials Project"}, "values": {"curie_temperature_without_4f_moments_K": 124, "mean_field_temperature_without_4f_moments_K": 227, "curie_weiss_temperature_without_4f_moments_K": 227, "model_keeps_the_order": true, "magnon_bandwidth_meV": 327, "spin_wave_stiffness_meV_Å2": 573, "exchange_stiffness_pJ_per_m": 0.98, "mean_spins_with_what_they_induce_μB": {"Co1": 0.63}, "chief_couplings": [{"pair": "Co1–Co1", "distance_Å": 2.77, "neighbours": 2, "J_meV": 21.2}, {"pair": "Co1–Co1", "distance_Å": 5.54, "neighbours": 2, "J_meV": 3.5}, {"pair": "Co1–Co1", "distance_Å": 7.34, "neighbours": 4, "J_meV": 1.8}]}, "ground_state": {"method": "r²SCAN", "program": "our DFT code", "energy_above_hull_meV_per_atom": 0, "magnetic_order_without_4f_moments": "ferromagnetic"}, "notes_on_the_results": {"notes": ["In this calculation it is a metal. The 4f spins of Tb are left out, since those electrons are held in the core. So these results are for the other spins alone. In the real crystal the 4f spins couple to those, which can change the order, its temperature and its magnons, most where the other spins' own couplings are weak.", "All of one atom's couplings add up to: Co1 +58.6 meV. The model fades them out between 12 and 24 Å, and each sum is of the faded ones, though the chief couplings are given whole.", "In the model this order is stable against every small turn, so no spiral, canting or other order lies lower.", "Moments this small change their size as they turn, which the model leaves out, so the temperatures may be wrong by a factor of two or more.", "The magnons are from linear spin-wave theory without anisotropy. Their stiffness is the geometric mean of three principal values that run from 380 to 800 meV Å². The higher magnons would be broadened by the electrons' spin flips. The model holds these small moments at a fixed size, so its magnons may be far off.", "The response is on a k-mesh of 360 points, with a smearing of 0.1 eV.", "A metal's distant couplings converge slowly. In our test on 142 metals of up to 16 atoms, by the force theorem, a k-mesh 1.5 times as fine, with the couplings faded out by 36 Å, changed the mean-field temperature by a median 1%. It changed those stiffnesses and magnon speeds that we would give as values by a median 3%, and one in ten by over 14%, and it reversed the order's stability against small turns in 9 of the metals."]}, "run_times": {"this_property": ["Our DFT code, r²SCAN single point (20 atoms, 45 k-points, spin-polarised, light settings): 15 s on 4 vCPUs (AMD EPYC).", "Our DFT code, r²SCAN single point with exchange couplings (20 atoms, 360 k-points, spin-polarised): 7.1 min on 16 vCPUs (Intel Xeon).", "UppASD, classical Heisenberg Monte Carlo temperature scan with the model's ground state and spin waves (2 spins and 384 couplings per cell, supercells of some thousands of spins): 3.9 min on 2 vCPUs (AMD EPYC).", "Together these used 2.0 vCPU-hours."]}}